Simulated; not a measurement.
{"molecule": "CrO2(NEtMe)2", "what": "How bis(ethylmethylamido)dioxochromium ionises, takes up an electron and breaks into ions, in the gas", "formula": "C6H16CrN2O2", "ligands": {"NEtMe": "ethylmethylamido"}, "about": "Each species is calculated as one molecule in vacuum, in its lowest form found. Molecules are chosen to fill series, and some have never been made.", "series": ["The ions of CrO2X2, in the gas", "Ions by the loss of O from CrO2X2, in the gas", "Ions by the loss of X from CrO2X2, in the gas"], "method": {"program": "PySCF 2.15.1, with density fitting. Our own code converges most of its orbitals, by direct minimisation, moves the atoms, and does some of its sums in a faster order.", "structures": "Relaxed in ωB97X-D3(BJ) and def2-TZVP (def2-SVP on C and H past 12 atoms), with core potentials beyond Kr, and with diffuse s and p functions for an anion. Differences of its forces gave the harmonic vibrations. Hirshfeld's charges and spins rest on spherical, spin-restricted Hartree–Fock atoms in their ground configurations, with fractional fillings.", "search": "A neutral's shapes, conformers and spins were searched with the learned potential OrbMol-v2, and then with DFT. Each ion was relaxed in its likely spins, first in def2-SVP, from the neutral's structure, from forms that the potential proposed and, with up to 8 atoms, from stretched and bent ones. It's the lowest form that any start reached, even if its bonds changed. Other isomers weren't searched for, and may lie lower.", "energies": "Differences of single points on those structures, with all electrons and scalar relativity (X2C), in x2c-TZVPPall with diffuse s, p and d functions (on H, x2c-TZVPall with a diffuse s). Each electronic state is the lowest found in ωB97X-D3(BJ), and the other methods start from it. Open shells are unrestricted, and so is a singlet where that was found to lower it. The main method is ωB97M-V, whose VV10 term is added after convergence, and B2GP-PLYP is a double hybrid. Each species has the spin that is lowest in ωB97M-V, unless all three other functionals put another lower. PBE0, and r²SCAN more so, tend to spread a hole or an extra electron too widely, which makes such ions too stable. An anion counts only if it holds its electron, in ωB97M-V and at its own structure, since the energy of one that doesn't depends on the basis.", "shared_terms": "Every method's value includes the same spin–orbit shift, from two-component X2C with Boettger's screening, in a split-valence basis, with 30% exact and 70% non-collinear Slater exchange, whose spin part is scaled where a transition metal's spin would otherwise change. In tests that scaling itself lowered a state by up to 0.14 eV (2% of an ionisation energy), and which states had it isn't recorded. The shift can also miss much of a degenerate level's lowering, which matters most in small radicals of heavy metals. Adiabatic values and thresholds are for 0 K, with the same unscaled zero-point energies. Vertical ones have none. An affinity is positive where the anion lies below the neutral.", "neutrals_whose_search_was_refined_in_PBE0-D3(BJ)_in_dft": ["CrO2(NEtMe)2", "CrO2(NEtMe)", "NEtMe"]}, "checks_against_measurements": ["On 24 measured vertical ionisation energies of transition metals' compounds (d⁰ and d¹⁰ halides and oxides, metallocenes and two carbonyls), ωB97M-V is off by a mean of 0.22 eV (2.3%), which passes the limit of 5% that was set beforehand, as do its trends. It had no case like this one, so this counts as unchecked.", "On 23 measured adiabatic ionisation energies of transition metals' compounds (small oxides, carbonyls, Cp compounds and three monofluorides), ωB97M-V is off by a mean of 0.22 eV (2.9%), which passes the limit of 5% that was set beforehand, as do its trends. It had no case like this one, so this counts as unchecked.", "On 36 measured adiabatic electron affinities of transition metals' compounds (mostly oxides and carbonyls, with only two halides), ωB97M-V is off by a mean of 0.20 eV (9.8%), which passes the limit of 12% that was set beforehand, as do its trends. It had no case like this one, so this counts as unchecked.", "On 14 measured vertical detachment energies (two thirds of them of metal halides' closed-shell anions), ωB97M-V is off by a mean of 0.13 eV (2.7%), but that is too few to judge. It gave no value for 1 more. Its mean signed error is -2.0%, and its largest is 0.22 eV. Its differences between related molecules are 17% off, and 5 of the 5 that are clearly not zero have the right sign. The other methods' mean errors are PBE0-D3(BJ) 11.1% on 14, r²SCAN-D4 15.0% on 14, B2GP-PLYP-D3(BJ) 5.4% on 14, CCSD(T) 1.2% on 14.", "On 16 measured thresholds of dissociative ionisation (of halomethanes, three hydrides and three carbonyls), ωB97M-V is off by a mean of 0.25 eV (2.1%), which passes the limit of 3% that was set beforehand, as do its trends. It had no case like this one, so this counts as unchecked.", "Vertical affinities and the other thresholds have no check of their own."], "check_of_the_search": "120 of these molecules, of up to 25 atoms, were drawn at random and calculated again from other starts, with twice the search. Of 63 main-group ones, 59 kept their ionisation energies and adiabatic affinity within 0.05 eV (about 0.5% of an ionisation energy), and in 1 a value changed by over 0.2 eV or only one search found the ion. Of 57 with a transition metal, 54 kept their ionisation energies and adiabatic affinity within 0.05 eV (about 0.5% of an ionisation energy), and in none a value changed by over 0.2 eV or only one search found the ion.", "check_in_a_second_code": "Psi4 1.11 repeated ωB97M-V's single points for 56 small molecules drawn at random, from its own first guess and with no search for the electronic state. Of 99 adiabatic ionisation energies and affinities, 88 agree within 0.02 eV (about 0.2% of an ionisation energy, or 1% of an affinity), and 9 differ by over 0.1 eV. In 8 of those Psi4's total energies are the higher, as they would be if it stopped in a higher state. The median difference is 0.3 meV. ", "doubts": ["Some of these results are doubtful; see the notes after them."], "ionisation": {"vertical_ionisation_energy": {"eV": {"ωB97M-V": 7.71, "PBE0-D3(BJ)": 7.58, "r²SCAN-D4": 7.53, "B2GP-PLYP-D3(BJ)": 10.22}, "agreement": "They agree on its sign, and span 2.69 eV (35% of ωB97M-V's).", "of_which_eV": {"spin–orbit": 0.0}}, "adiabatic_ionisation_energy": {"eV": {"ωB97M-V": 7.34, "PBE0-D3(BJ)": 7.26, "r²SCAN-D4": 7.23, "B2GP-PLYP-D3(BJ)": 9.57}, "agreement": "They agree on its sign, and span 2.34 eV (32% of ωB97M-V's).", "of_which_eV": {"zero-point": -0.04, "spin–orbit": 0.0}}, "the_ion's_relaxation_from_the_neutral's_structure_in_ωB97M-V_eV": -0.33, "the_orbital_that_is_emptied_in_ωB97M-V": {"percent_on": {"N 2p": 73, "H 1s": 11, "C 2p": 6, "O 2p": 6}, "rms_radius_Å": 2.2, "without_that_electron_it_is_a": "doublet"}}, "attachment": {"vertical_electron_affinity": {"eV": {"ωB97M-V": 1.36, "PBE0-D3(BJ)": 1.11, "r²SCAN-D4": 0.61, "B2GP-PLYP-D3(BJ)": -0.37}, "agreement": "They disagree on its sign, and span 1.73 eV (127% of ωB97M-V's).", "of_which_eV": {"spin–orbit": 0.0}}, "adiabatic_electron_affinity": {"eV": {"ωB97M-V": 2.25, "PBE0-D3(BJ)": 2.0, "r²SCAN-D4": 1.6, "B2GP-PLYP-D3(BJ)": 0.64}, "agreement": "They agree on its sign, and span 1.61 eV (72% of ωB97M-V's).", "of_which_eV": {"zero-point": 0.1, "spin–orbit": 0.0}}, "anion's_vertical_detachment_energy": {"eV": {"ωB97M-V": 2.81, "PBE0-D3(BJ)": 2.51, "r²SCAN-D4": 1.96, "B2GP-PLYP-D3(BJ)": 3.87}, "agreement": "They agree on its sign, and span 1.91 eV (68% of ωB97M-V's).", "of_which_eV": {"spin–orbit": 0.0}}, "the_ion's_relaxation_from_the_neutral's_structure_in_ωB97M-V_eV": -0.79, "the_extra_electron's_orbital_in_the_relaxed_anion_in_ωB97M-V": {"percent_on": {"Cr 3d": 55, "N 2p": 18, "O 2p": 17}, "rms_radius_Å": 1.5, "without_that_electron_it_is_a": "singlet"}}, "breaking": {"a_threshold_is": "The least energy that an electron has to bring, for two parts at rest in their lowest forms. An ion can appear later than that, since no barrier or rate of breaking is calculated, and attachment happens only at the molecule's resonances, which aren't calculated either. A negative threshold means that the step gives out energy. To break a bond into neutrals or an ion pair, an electron usually has to excite the molecule first, which can take several eV more than the energy given. Only the breaks that are listed were calculated, and another, such as one within a ligand or the loss of H2 or HX, may need less.", "breaks": [{"parts": [{"species": "CrO(NEtMe)2", "name": "bis(ethylmethylamido)oxochromium", "spins": {"CrO(NEtMe)2": "triplet", "CrO(NEtMe)2⁺": "doublet", "CrO(NEtMe)2⁻": "quartet"}, "in_ωB97M-V_eV": {"adiabatic ionisation energy": 7.08, "adiabatic electron affinity": 1.51}}, {"species": "O", "name": "oxygen atom", "spins": {"O": "triplet", "O⁺": "quartet", "O⁻": "doublet"}, "in_ωB97M-V_eV": {"adiabatic ionisation energy": 13.79, "adiabatic electron affinity": 1.47}}], "thresholds": [{"bond dissociation energy at 0 K": "CrO2(NEtMe)2 → CrO(NEtMe)2 + O", "eV": {"ωB97M-V": 4.54, "PBE0-D3(BJ)": 4.67, "r²SCAN-D4": 5.71, "B2GP-PLYP-D3(BJ)": 6.76}, "agreement": "They agree on its sign, and span 2.22 eV (49% of ωB97M-V's).", "of_which_eV": {"zero-point": -0.14, "spin–orbit": 0.0}}, {"dissociative ionisation": "e⁻ + CrO2(NEtMe)2 → CrO(NEtMe)2⁺ + O + 2 e⁻", "eV": {"ωB97M-V": 11.62, "PBE0-D3(BJ)": 11.62, "r²SCAN-D4": 12.34, "B2GP-PLYP-D3(BJ)": 14.36}, "agreement": "They agree on its sign, and span 2.74 eV (24% of ωB97M-V's).", "of_which_eV": {"zero-point": -0.15, "spin–orbit": 0.0}, "dissociation_energy_of_CrO2(NEtMe)2⁺_into_these_in_ωB97M-V_eV": 4.28}, {"dissociative ionisation": "e⁻ + CrO2(NEtMe)2 → CrO(NEtMe)2 + O⁺ + 2 e⁻", "eV": {"ωB97M-V": 18.32, "PBE0-D3(BJ)": 18.5, "r²SCAN-D4": 19.4, "B2GP-PLYP-D3(BJ)": 20.41}, "agreement": "They agree on its sign, and span 2.09 eV (11% of ωB97M-V's).", "of_which_eV": {"zero-point": -0.14, "spin–orbit": 0.0}, "dissociation_energy_of_CrO2(NEtMe)2⁺_into_these_in_ωB97M-V_eV": 10.98}, {"dissociative attachment": "e⁻ + CrO2(NEtMe)2 → CrO(NEtMe)2⁻ + O", "eV": {"ωB97M-V": 3.03, "PBE0-D3(BJ)": 3.3, "r²SCAN-D4": 4.65, "B2GP-PLYP-D3(BJ)": 5.75}, "agreement": "They agree on its sign, and span 2.72 eV (90% of ωB97M-V's).", "of_which_eV": {"zero-point": -0.26, "spin–orbit": 0.0}, "dissociation_energy_of_CrO2(NEtMe)2⁻_into_these_in_ωB97M-V_eV": 5.27}, {"dissociative attachment": "e⁻ + CrO2(NEtMe)2 → CrO(NEtMe)2 + O⁻", "eV": {"ωB97M-V": 3.07, "PBE0-D3(BJ)": 3.3, "r²SCAN-D4": 4.22, "B2GP-PLYP-D3(BJ)": 5.38}, "agreement": "They agree on its sign, and span 2.31 eV (75% of ωB97M-V's).", "of_which_eV": {"zero-point": -0.14, "spin–orbit": 0.0}, "dissociation_energy_of_CrO2(NEtMe)2⁻_into_these_in_ωB97M-V_eV": 5.31}, {"ion pair": "e⁻ + CrO2(NEtMe)2 → CrO(NEtMe)2⁺ + O⁻ + e⁻", "eV": {"ωB97M-V": 10.15, "PBE0-D3(BJ)": 10.25, "r²SCAN-D4": 10.85, "B2GP-PLYP-D3(BJ)": 12.98}, "agreement": "They agree on its sign, and span 2.83 eV (28% of ωB97M-V's).", "of_which_eV": {"zero-point": -0.15, "spin–orbit": 0.0}}]}, {"parts": [{"species": "CrO2(NEtMe)", "name": "(ethylmethylamido)dioxochromium", "spins": {"CrO2(NEtMe)": "doublet", "CrO2(NEtMe)⁺": "singlet", "CrO2(NEtMe)⁻": "triplet"}, "in_ωB97M-V_eV": {"adiabatic ionisation energy, to CrO2(NEtMe)⁺ (rearranged)": 8.6, "adiabatic electron affinity": 2.2}, "notes": ["CrO2(NEtMe)⁺ has 1 new Cr–C contact at a bonding distance (2.40 Å).", "In the search's def2-SVP, the lowest form with the neutral's bonds is a singlet 0.1 eV higher, which may not be a minimum."]}, {"species": "NEtMe", "name": "ethylmethylaminyl radical", "spins": {"NEtMe": "doublet", "NEtMe⁺": "singlet", "NEtMe⁻": "singlet"}, "in_ωB97M-V_eV": {"adiabatic ionisation energy, to NEtMe⁺ (rearranged)": 5.19, "adiabatic electron affinity": 0.57}, "notes": ["NEtMe⁺ has 1 stretched or broken C–H bond (1.97 Å) and 1 new N–H contact at a bonding distance (1.02 Å).", "In the search's def2-SVP, the lowest form with the neutral's bonds is a triplet 3.6 eV higher, which may not be a minimum."]}], "thresholds": [{"bond dissociation energy at 0 K": "CrO2(NEtMe)2 → CrO2(NEtMe) + NEtMe", "eV": {"ωB97M-V": 2.11, "PBE0-D3(BJ)": 2.22, "r²SCAN-D4": 2.54, "B2GP-PLYP-D3(BJ)": 4.44}, "agreement": "They agree on its sign, and span 2.33 eV (110% of ωB97M-V's).", "of_which_eV": {"zero-point": -0.16, "spin–orbit": 0.0}}, {"dissociative ionisation": "e⁻ + CrO2(NEtMe)2 → CrO2(NEtMe)⁺ (rearranged) + NEtMe + 2 e⁻", "eV": {"ωB97M-V": 10.71, "PBE0-D3(BJ)": 10.74, "r²SCAN-D4": 11.05, "B2GP-PLYP-D3(BJ)": 14.04}, "agreement": "They agree on its sign, and span 3.33 eV (31% of ωB97M-V's).", "of_which_eV": {"zero-point": -0.23, "spin–orbit": 0.0}, "dissociation_energy_of_CrO2(NEtMe)2⁺_into_these_in_ωB97M-V_eV": 3.37}, {"dissociative ionisation": "e⁻ + CrO2(NEtMe)2 → CrO2(NEtMe) + NEtMe⁺ (rearranged) + 2 e⁻", "eV": {"ωB97M-V": 7.31, "PBE0-D3(BJ)": 7.5, "r²SCAN-D4": 7.91, "B2GP-PLYP-D3(BJ)": 9.61}, "agreement": "They agree on its sign, and span 2.30 eV (31% of ωB97M-V's).", "of_which_eV": {"zero-point": -0.03, "spin–orbit": 0.0}, "dissociation_energy_of_CrO2(NEtMe)2⁺_into_these_in_ωB97M-V_eV": -0.03}, {"dissociative attachment": "e⁻ + CrO2(NEtMe)2 → CrO2(NEtMe)⁻ + NEtMe", "eV": {"ωB97M-V": -0.08, "PBE0-D3(BJ)": 0.17, "r²SCAN-D4": 0.9, "B2GP-PLYP-D3(BJ)": 2.18}, "agreement": "They disagree on its sign, and span 2.26 eV (2825% of ωB97M-V's).", "of_which_eV": {"zero-point": -0.25, "spin–orbit": 0.0}, "dissociation_energy_of_CrO2(NEtMe)2⁻_into_these_in_ωB97M-V_eV": 2.16}, {"dissociative attachment": "e⁻ + CrO2(NEtMe)2 → CrO2(NEtMe) + NEtMe⁻", "eV": {"ωB97M-V": 1.55, "PBE0-D3(BJ)": 1.73, "r²SCAN-D4": 2.04, "B2GP-PLYP-D3(BJ)": 3.87}, "agreement": "They agree on its sign, and span 2.32 eV (150% of ωB97M-V's).", "of_which_eV": {"zero-point": -0.24, "spin–orbit": 0.0}, "dissociation_energy_of_CrO2(NEtMe)2⁻_into_these_in_ωB97M-V_eV": 3.8}, {"ion pair": "e⁻ + CrO2(NEtMe)2 → CrO2(NEtMe)⁻ + NEtMe⁺ (rearranged) + e⁻", "eV": {"ωB97M-V": 5.11, "PBE0-D3(BJ)": 5.45, "r²SCAN-D4": 6.26, "B2GP-PLYP-D3(BJ)": 7.35}, "agreement": "They agree on its sign, and span 2.24 eV (44% of ωB97M-V's).", "of_which_eV": {"zero-point": -0.11, "spin–orbit": 0.0}}]}], "notes": ["In ωB97M-V the lowest dissociative ionisation here is e⁻ + CrO2(NEtMe)2 → CrO2(NEtMe) + NEtMe⁺ (rearranged) + 2 e⁻, at 7.31 eV. It's the lowest in the other methods too.", "Of the thresholds given, the lowest whose ion keeps its own bonds is e⁻ + CrO2(NEtMe)2 → CrO(NEtMe)2⁺ + O + 2 e⁻, at 11.62 eV.", "In ωB97M-V the lowest dissociative attachment here is e⁻ + CrO2(NEtMe)2 → CrO2(NEtMe)⁻ + NEtMe, at -0.08 eV. It's the lowest in the other methods too."]}, "structures": [{"species": "CrO2(NEtMe)2", "spin": "singlet", "in_ωB97X-D3(BJ)": {"parts": [{"part": "Cr", "count": 1, "Hirshfeld_charge_e": 0.7}, {"part": "O", "count": 2, "distances_Å": {"Cr–O": 1.559}, "Hirshfeld_charge_e": -0.34}, {"part": "NEtMe", "count": 2, "distances_Å": {"Cr–N": 1.797}, "Hirshfeld_charge_e": -0.02}], "angles_degrees": {"N–Cr–N": [110], "N–Cr–O": [107, 108], "O–Cr–O": [117]}, "zero_point_energy_eV": 6.277, "atoms_Å": "Cr 0.000 0.000 0.000; O 1.177 -0.893 0.497; O -0.419 -0.164 -1.488; C -1.449 3.281 0.290; C -0.202 2.789 -0.446; N 0.494 1.710 0.243; C 1.280 2.098 1.398; H -1.928 4.100 -0.269; H -2.180 2.466 0.401; H -1.204 3.657 1.295; H 0.510 3.625 -0.580; H -0.477 2.432 -1.450; H 1.914 2.968 1.147; H 0.649 2.377 2.263; H 1.931 1.267 1.703; C -1.163 -2.254 2.602; C -1.236 -0.741 2.416; N -1.427 -0.360 1.018; C -2.798 -0.375 0.546; H -2.082 -2.746 2.249; H -0.312 -2.660 2.035; H -1.027 -2.508 3.666; H -0.311 -0.276 2.790; H -2.064 -0.311 3.011; H -3.273 -1.351 0.750; H -3.398 0.405 1.052; H -2.829 -0.195 -0.536"}}, {"species": "CrO2(NEtMe)2⁺", "spin": "doublet", "⟨S²⟩_in_ωB97M-V": 1.13, "starts_relaxed": {"by the learned potential": 36, "by DFT": 3}, "in_ωB97X-D3(BJ)": {"parts": [{"part": "Cr", "count": 1, "Hirshfeld_charge_e": 0.72, "Hirshfeld_spin": -0.61}, {"part": "O", "count": 2, "distances_Å": {"Cr–O": 1.548}, "Hirshfeld_charge_e": -0.28, "Hirshfeld_spin": 0.04}, {"part": "NEtMe", "count": 2, "distances_Å": {"Cr–N": 1.87}, "Hirshfeld_charge_e": 0.42, "Hirshfeld_spin": 0.77}], "angles_degrees": {"N–Cr–N": [102], "N–Cr–O": [109], "O–Cr–O": [118]}, "zero_point_energy_eV": 6.234, "atoms_Å": "Cr 0.000 0.000 0.000; O 0.763 -1.233 0.540; O -0.643 0.962 1.028; C -3.568 -0.220 -0.259; C -2.567 0.181 -1.350; N -1.321 -0.566 -1.196; C -1.252 -1.838 -1.885; H -3.806 -1.293 -0.306; H -3.174 0.018 0.740; H -4.498 0.346 -0.410; H -2.974 -0.028 -2.352; H -2.339 1.254 -1.275; H -0.373 -2.411 -1.567; H -2.171 -2.415 -1.689; H -1.204 -1.646 -2.972; C 3.494 0.402 -0.656; C 2.347 0.360 -1.674; N 1.147 0.972 -1.111; C 1.002 2.398 -1.319; H 3.237 -0.171 0.246; H 4.386 -0.050 -1.113; H 3.740 1.435 -0.370; H 2.115 -0.683 -1.935; H 2.617 0.906 -2.592; H 1.947 2.906 -1.066; H 0.802 2.578 -2.391; H 0.183 2.804 -0.713"}}, {"species": "CrO2(NEtMe)2⁻", "spin": "doublet", "⟨S²⟩_in_ωB97M-V": 0.76, "starts_relaxed": {"by the learned potential": 36, "by DFT": 3}, "in_ωB97X-D3(BJ)": {"parts": [{"part": "Cr", "count": 1, "Hirshfeld_charge_e": 0.62, "Hirshfeld_spin": 0.92}, {"part": "O", "count": 2, "distances_Å": {"Cr–O": 1.597}, "Hirshfeld_charge_e": -0.47, "Hirshfeld_spin": -0.01}, {"part": "NEtMe", "count": 2, "distances_Å": {"Cr–N": 1.887}, "Hirshfeld_charge_e": -0.35, "Hirshfeld_spin": 0.05}], "angles_degrees": {"N–Cr–N": [98], "N–Cr–O": [108, 110, 111], "O–Cr–O": [119]}, "zero_point_energy_eV": 6.181, "atoms_Å": "Cr 0.000 0.000 0.000; O -0.034 -0.587 -1.485; O 0.836 -0.767 1.122; C -3.213 0.631 -1.363; C -2.612 1.196 -0.068; N -1.745 0.290 0.657; C -2.429 -0.845 1.233; H -2.402 0.284 -2.023; H -3.880 -0.224 -1.162; H -3.803 1.401 -1.891; H -2.022 2.093 -0.317; H -3.440 1.524 0.602; H -1.742 -1.384 1.904; H -3.306 -0.513 1.832; H -2.806 -1.582 0.490; C 3.057 1.623 -0.379; C 1.706 2.091 -0.940; N 0.554 1.801 -0.110; C 0.500 2.575 1.109; H 3.033 0.539 -0.191; H 3.876 1.843 -1.088; H 3.294 2.122 0.575; H 1.542 1.610 -1.918; H 1.756 3.188 -1.123; H 1.307 2.331 1.834; H 0.569 3.663 0.890; H -0.456 2.383 1.621"}}], "notes_on_the_results": {"doubts": ["ωB97M-V lies 0.34 eV outside the other functionals' range for e⁻ + CrO2(NEtMe)2 → CrO2(NEtMe)⁻ + NEtMe⁺ (rearranged) + e⁻, so the main value is unsure. In smaller compounds of transition metals where it did so, CCSD(T) usually lay towards the others.", "The double hybrid lies 2.99 eV outside the other functionals' range for e⁻ + CrO2(NEtMe)2 → CrO2(NEtMe)⁺ (rearranged) + NEtMe + 2 e⁻ (and over 0.6 eV for the adiabatic electron affinity, the vertical electron affinity, the anion's vertical detachment energy, the adiabatic ionisation energy, the vertical ionisation energy and 11 more thresholds). Either side may be wrong, as where one determinant describes a species badly.", "In ωB97M-V, CrO2(NEtMe)2⁺ is a mixture of spins (⟨S²⟩ is 1.13, against 0.75 for a pure doublet), and no energy is corrected for that.", "In the reference determinant of B2GP-PLYP-D3(BJ), CrO(NEtMe)2 is a mixture of spins (⟨S²⟩ is 2.19, against 2.00 for a pure triplet), which makes B2GP-PLYP-D3(BJ) less sure.", "In ωB97M-V, CrO(NEtMe)2⁺ is a mixture of spins (⟨S²⟩ is 1.36, against 0.75 for a pure doublet), and no energy is corrected for that.", "In the reference determinant of B2GP-PLYP-D3(BJ), CrO2(NEtMe) is a mixture of spins (⟨S²⟩ is 1.54, against 0.75 for a pure doublet), which makes B2GP-PLYP-D3(BJ) less sure.", "The triplet of CrO2(NEtMe)⁺ lies too close to its singlet to be sure of its spin.", "In ωB97M-V, CrO2(NEtMe)⁺ is a mixture of spins (⟨S²⟩ is 1.04, against 0.00 for a pure singlet), and no energy is corrected for that.", "In ωB97M-V, CrO2(NEtMe)2⁺ at the neutral's structure is a mixture of spins (⟨S²⟩ is 1.00, against 0.75 for a pure doublet), and no energy is corrected for that.", "In the reference determinant of B2GP-PLYP-D3(BJ), CrO2(NEtMe)2 at the anion's structure is a mixture of spins (⟨S²⟩ is 1.45, against 0.00 for a pure singlet), which makes B2GP-PLYP-D3(BJ) less sure.", "In B2GP-PLYP-D3(BJ), CrO2(NEtMe)2 at the anion's structure slid away from the electronic state that it started in."]}, "run_times": ["ωB97X-D3(BJ) relaxations of a neutral species, with its vibrations, and its single points in four functionals and with spin–orbit coupling, and its ions at that structure, its Hartree–Fock orbitals and its dipole in small fields, in PySCF, 2 runs (26 to 27 atoms): 2,222 to 3,744 s each on 16 vCPUs (AMD EPYC, Intel Xeon).", "search over the ions' shapes, conformers and spins, with the learned potential OrbMol-v2, 4 runs (12 to 27 atoms): 96 to 347 s each on 4 vCPUs (AMD EPYC).", "ωB97X-D3(BJ) relaxations of a cation, with its vibrations, and its single points in four functionals and with spin–orbit coupling, in PySCF, 2 runs (26 to 27 atoms): 3,582 to 3,605 s each on 16 vCPUs (Intel Xeon).", "ωB97X-D3(BJ) relaxations of an anion, with its vibrations, and its single points in four functionals and with spin–orbit coupling, in PySCF, 2 runs (26 to 27 atoms): 3,479 to 4,864 s each on 16 vCPUs (AMD EPYC).", "search over shapes, conformers and spins, with the learned potential OrbMol-v2 (26 atoms): 176 s on 4 vCPUs (AMD EPYC).", "ωB97X-D3(BJ) relaxations of a neutral species, with its vibrations, and its single points in four functionals and with spin–orbit coupling, and its ions at that structure, its Hartree–Fock orbitals and its dipole in small fields, in PySCF, 2 runs (1 to 12 atoms): 36 to 809 s each on 4 vCPUs (AMD EPYC).", "ωB97X-D3(BJ) relaxations of a cation, with its vibrations, and its single points in four functionals and with spin–orbit coupling, in PySCF, 2 runs (1 to 12 atoms): 7 to 528 s each on 4 vCPUs (AMD EPYC).", "ωB97X-D3(BJ) relaxations of an anion, with its vibrations, and its single points in four functionals and with spin–orbit coupling, in PySCF, 2 runs (1 to 12 atoms): 10 to 595 s each on 4 vCPUs (AMD EPYC).", "ωB97X-D3(BJ) relaxations of a neutral species, with its vibrations, and its single points in four functionals and with spin–orbit coupling, and its ions at that structure, its Hartree–Fock orbitals and its dipole in small fields, in PySCF (15 atoms): 1,647 s on 8 vCPUs (Intel Xeon).", "ωB97X-D3(BJ) relaxations of a cation, with its vibrations, and its single points in four functionals and with spin–orbit coupling, in PySCF (15 atoms): 2,453 s on 8 vCPUs (AMD EPYC).", "ωB97X-D3(BJ) relaxations of an anion, with its vibrations, and its single points in four functionals and with spin–orbit coupling, in PySCF (15 atoms): 2,134 s on 8 vCPUs (AMD EPYC).", "a repeat of two charges' ωB97M-V single points, for the orbital between them, in PySCF (27 atoms): 148 s on 16 vCPUs (AMD EPYC)."]}